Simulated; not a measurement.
{"formula": "SrAg2MnBr8", "space_group": "P2/m", "property": "relaxed structure and formation energy", "method": {"name": "r²SCAN+U+rVV10 (U = 1.7 eV on Mn)", "program": "dft", "known_error": "On oxides and halides with a U in our tests, it missed measured formation enthalpies by 0.03 eV per atom and volumes by 2% on average. Its competing phases and elements may have used any of our builds. Put on one zero, their energies agreed within 0.13 meV per atom in nine of ten, but about one magnetic run in fifty ended in another state."}, "notes": ["A learned potential took the relaxation's first steps, and DFT finished it. No distortion of lower symmetry was looked for, except any that an order of spins or orbitals brings, so the crystal may be unstable against one.", "The hull is built from a list of measured and predicted phases of these elements, in the same method. Most of those were relaxed by a learned potential and then loosely by DFT, which in a few left the potential's cell as it was.", "The energies of the metals with a U, and of O₂, F₂ and Cl₂, each have a shift that is fitted to measured formation enthalpies.", "The states at the Fermi level are averaged over about 0.1 eV.", "A label such as Br1 counts that element's sites, in the structure's order.", "Our list of phases has no other structure of this formula, so none was compared.", "r²SCAN+U+rVV10 can choose the wrong magnetic order, or give one to a crystal that really has none."], "caution": "Some of these results are doubtful; see the notes after them.", "values": {"formation_energy_eV_per_atom": -1.014, "energy_above_hull_meV_per_atom": 62, "band_gap_eV": 0.0, "states_at_fermi_level_per_eV_per_atom": 0.41, "unenhanced_sommerfeld_coefficient_mJ_per_K2_per_mol_of_atoms": 0.97, "density_g_per_cm3": 4.79, "volume_Å3_per_atom": 28.85, "magnetic_order": "ferromagnetic", "kind_of_order_is_decided_in_this_method": true, "net_moment_μB_per_formula_unit": 3.0, "dimensions_of_bonding": 2, "is_polar": false, "nearest_neighbours_Å": {"Mn–Br": 2.57, "Ag–Br": 2.69, "Sr–Br": 2.97}, "neighbours": {"Ag": "6 Br (2 at 2.69, 2 at 2.71 and 2 at 3.03 Å) [AgBr₆ octahedron, uneven bonds, angles 82 to 97°]", "Sr": "6 Br (4 at 2.97 and 2 at 3.08 Å) [SrBr₆ octahedron, angles 79 to 101°]", "Mn": "6 Br (4 at 2.57 and 2 at 2.78 Å) [MnBr₆ octahedron, angles 86 to 94°]", "Br1": "2 Ag at 2.71 Å (98° apart) and 1 Sr at 3.08 Å", "Br2": "2 Ag at 2.69 Å and 1 Mn at 2.78 Å", "Br3": "1 Mn at 2.57 Å, 1 Sr at 2.97 Å and 1 Ag at 3.03 Å"}, "shortest_distances_of_other_pairs_Å": {"Ag–Ag": 3.98}, "lowest_mixture_of_other_formulas": [{"formula": "Ag3Br4", "space_group": "C2/m", "share_of_atoms": 0.389, "formation_energy_eV_per_atom": -0.397, "structure_is_by_analogy": true}, {"formula": "Sr2MnBr6", "space_group": "P2_1/c", "share_of_atoms": 0.375, "formation_energy_eV_per_atom": -2.037, "structure_is_from": "Alexandria"}, {"formula": "MnBr2", "space_group": "P-3m1", "share_of_atoms": 0.125, "formation_energy_eV_per_atom": -1.259, "structure_is_from": "the Materials Project"}, {"formula": "Br2", "share_of_atoms": 0.111}], "energy_above_that_mixture_meV_per_atom": 62}, "structure": {"cell": {"a": 6.742, "b": 8.089, "c": 7.028, "beta": 115.42}, "sites": [["Ag", "2i", 0, 0.254, 0], ["Sr", "1c", 0, 0, 0.5], ["Mn", "1f", 0, 0.5, 0.5], ["Br", "2m", 0.2551, 0, 0.2263], ["Br", "2n", 0.2343, 0.5, 0.2563], ["Br", "4o", 0.2666, 0.2838, 0.7473]], "relaxed_in": "r²SCAN+U+rVV10 (U = 1.7 eV on Mn)", "before_relaxation": {"source": "a calculated one from the Alexandria database", "space_group": "P2/m", "cell": {"a": 6.634, "b": 8.429, "c": 7.027, "beta": 104.68}, "sites": [["Ag", "2i", 0, 0.2383, 0], ["Sr", "1c", 0, 0, 0.5], ["Mn", "1f", 0, 0.5, 0.5], ["Br", "2m", 0.26, 0, 0.1963], ["Br", "2n", 0.1964, 0.5, 0.2476], ["Br", "4o", 0.2433, 0.2952, 0.6892]]}}, "notes_on_the_results": {"notes": ["Through its 6 Br, Ag shares edges with 2 Ag, 2 Sr and 2 Mn. Through its 6 Br, Sr shares edges with 4 Ag and 2 Mn. Through its 6 Br, Mn shares edges with 4 Ag and 2 Sr.", "The strongest bonds, judged by their lengths, form layers, and the shortest contact between those is Br–Br at 3.59 Å.", "The formation energy is relative to fcc Ag, fcc Sr (ferromagnetic in r²SCAN+rVV10, unlike the real metal; the moments lower that metal by about 8 meV per Sr atom), Mn's fitted energy and solid Br₂.", "Occupations of the d shells' natural orbitals, out of 1 for each spin, with U = 1.7 eV on Mn: Mn, majority 1.00 × 3, 0.99, 0.87 and minority 0.16, 0.11, 0.04, 0.03 × 2.", "The electrons with a U may settle in several states, and this is the lowest that a search found in this cell.", "The crystal comes out as a metal with its U, which suits insulators: a U favours moments, and an order of charges or orbitals that would open a gap can be missed."]}, "run_times": {"relaxation_and_ground_state": ["The learned potential PET-OMat, first guess at the structure, which DFT may not use (12 atoms): 9 s on 4 vCPUs (AMD EPYC).", "r²SCAN+U+rVV10 single point, 8 runs (12 atoms, spin-polarised): from 20 s (16 k-points, light settings) to 61 s (36 k-points) on 4 vCPUs (Intel Xeon), summing to 5.5 min.", "r²SCAN+U+rVV10 single point, 30 runs (spin-polarised, light settings): from 6 s (12 atoms, 64 k-points) to 42 s (24 atoms, 36 k-points) on 16 vCPUs, summing to 9.8 min.", "r²SCAN+U+rVV10 search for the lowest filling of the orbitals, 2 runs (12 atoms, 8 k-points, spin-polarised, light settings): 67 s to 4.6 min each on 4 vCPUs (Intel Xeon).", "r²SCAN+U+rVV10 relaxation, 6 runs (spin-polarised): from 25 s (12 atoms, 120 k-points, 2 steps) to 2.6 min (48 atoms, 72 k-points, 7 steps) on 16 vCPUs, summing to 9.5 min.", "r²SCAN+U+rVV10 single point with band energies, 2 runs (12 atoms, 288 k-points, spin-polarised): 47 s (bands at 27 k-points) and 66 s (bands at 207 k-points) on 16 vCPUs (Intel Xeon).", "Together these used 6.4 vCPU-hours."]}}